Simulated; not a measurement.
{"formula": "Mg0.111Zn0.889Se", "space_group": "F-43m", "property": "random alloy", "of": {"alloy": "Mg1-xZnxSe", "x": 0.889}, "method": {"name": "r²SCAN+rVV10 on a special quasirandom cell of 90 atoms, at 0 K and without the entropy of mixing; the gap is HSE06's without spin–orbit coupling, self-consistent on one k-point, plus what a dense mesh adds in the end members, and with degenerate band edges averaged", "program": "The DFT code, and icet 4.0 for the arrangement", "known_error": "In our tests on 14 alloys of tetrahedral semiconductors, the gap (with spin–orbit coupling, where that was calculated) was on average 0.2 eV narrower than the measured one (mostly at low temperature); outside the nitrides the bowing was on average 0.1 eV off, and usually too small; and six alloys' interaction parameters lay on average 0.03 eV from those fitted to phase diagrams, usually above."}, "notes": ["The gap with spin–orbit coupling is HSE06's, less the 0.12 eV that the coupling takes from the end members' gaps in r²SCAN+rVV10, in proportion.", "The distances are means over each shared site's 4 nearest atoms.", "The formation energy is relative to hcp Zn, hcp Mg and trigonal Se."], "structure": {"cell": {"a": 5.672}, "sites": [[{"Mg": 0.111, "Zn": 0.889}, "4a", 0, 0, 0], ["Se", "4c", 0.25, 0.25, 0.25]], "relaxed_in": "r²SCAN+rVV10", "starting_structure": "one between the relaxed MgSe and ZnSe, both begun in the structure of MgSe, which is a calculated one from the Open Quantum Materials Database"}, "values": {"band_gap_eV": 2.58, "band_gap_with_spin_orbit_eV": 2.46, "gap_type": "direct", "valence_top_at": "Γ", "conduction_bottom_at": "Γ", "bowing_at_this_x_eV": 0.3, "end_members_gaps_in_this_structure_eV": {"MgSe": 3.67, "ZnSe": 2.48}, "mixing_energy_meV_per_atom": 5.7, "interaction_parameter_eV_per_shared_site": 0.115, "formation_energy_eV_per_atom": -0.892, "density_g_per_cm3": 5.09, "volume_Å3_per_atom": 22.81, "volume_above_vegards_law_percent": 0.0, "mean_nearest_neighbour_distances_Å": {"Mg–Se": 2.54, "Zn–Se": 2.45}}, "ground_state": {"method": "r²SCAN+rVV10", "program": "dft", "energy_above_hull_meV_per_atom": 8}, "notes_on_the_results": {"notes": ["The structure is the supercell's average, in MgSe's symmetry, and the atoms lie up to 0.13 Å from its sites. A learned potential took the relaxation's first steps, and DFT finished it."]}, "run_times": {"this_property": ["r²SCAN+rVV10 single point, 2 runs (2 atoms): 4 s (6×6×6 k-mesh, spin-polarised) and 6 s (9×9×9 k-mesh) on 4 vCPUs (Intel Xeon).", "r²SCAN+rVV10 relaxation (2 atoms, 6×6×6 k-mesh, 4 steps): 7 s on 4 vCPUs (Intel Xeon).", "r²SCAN+rVV10 single point with band energies, 2 runs (2 atoms, 6×6×6 k-mesh): 3 s (bands at 2 k-points) and 4 s (bands at 45 k-points) on 4 vCPUs (AMD EPYC).", "The learned potential PET-MAD, first guess at the structure, which DFT may not use (2 atoms): 11 s on 4 vCPUs (AMD EPYC).", "r²SCAN+rVV10 single point, 4 runs (2 atoms): from 5 s (6×6×6 k-mesh, spin-polarised) to 10 s (360 k-points) on 4 vCPUs (AMD EPYC), summing to 28 s.", "r²SCAN+rVV10 relaxation (2 atoms, 6×6×6 k-mesh, 4 steps): 7 s on 4 vCPUs (AMD EPYC).", "r²SCAN+rVV10 relaxation (90 atoms, 2×2×2 k-mesh, 3 steps): 1.7 min on 16 vCPUs (AMD EPYC).", "r²SCAN+rVV10 single point with band energies, 4 runs (2 atoms): from 5 s (6×6×6 k-mesh, bands at 68 k-points) to 6 s (45 k-points, bands at 3 k-points) on 4 vCPUs (AMD EPYC), summing to 22 s.", "r²SCAN+rVV10 single point with band energies (90 atoms, 1 k-point, bands at 1 k-point): 23 s on 16 vCPUs (AMD EPYC).", "The learned potential PET-MAD, relaxations of the shaken end members, with the choice of their supercell (90 atoms): 66 s on 4 vCPUs (AMD EPYC).", "HSE06 single point with band energies, 4 runs (2 atoms, bands at 3 k-points): from 7 s (5×5×5 k-mesh) to 9 s (45 k-points) on 16 vCPUs (AMD EPYC), summing to 31 s.", "icet and the learned potential PET-MAD, search for a special quasirandom structure, and its relaxation to start DFT from (90 atoms): 64 s on 4 vCPUs (AMD EPYC).", "r²SCAN+rVV10+SOC single point with band energies, 2 runs (2 atoms, 45 k-points, bands at 3 k-points): 8 to 9 s each on 4 vCPUs (AMD EPYC).", "HSE06 single point with unfolded bands (90 atoms, 1 k-point, bands at 1 k-point): 13 min on 32 vCPUs (AMD EPYC).", "Together these used 8.1 vCPU-hours.", "Its runs, timed or not, include those on its pure end members."]}}